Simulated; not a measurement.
{"formula": "SrGe(AsO4)2", "space_group": "C2/m", "property": "Bader charges", "method": {"name": "r²SCAN, with Bader's analysis of the density", "program": "our DFT code", "known_error": "In our tests on over 100 crystals, our DFT code's and VASP's mean charges of an element differed by 0.01 e in the median, and by about 0.3 e at most, in perchlorates, where our DFT code's match a calculation with all the electrons."}, "notes": ["A Bader charge is not an oxidation state: in a salt it's usually smaller, and in an alloy it also counts how the atoms share the space.", "Our own script averages the atoms' charges, and gives any maximum of the density on a bond between two like atoms of a non-metal or metalloid to those atoms.", "The remaining notes are on the crystal's structure and ground state.", "The gap in r²SCAN is typically 20 to 30% too narrow, by our tests."], "structure": {"cell": {"a": 7.983, "b": 5.335, "c": 7.415, "beta": 93.96}, "sites": [["Sr", "2a", 0, 0, 0], ["Ge", "2c", 0, 0, 0.5], ["As", "4i", 0.3691, 0, 0.7053], ["O", "4i", 0.2308, 0, 0.5237], ["O", "4i", 0.3062, 0, 0.913], ["O", "8j", 0.006, 0.2411, 0.3112]], "relaxed_in": "r²SCAN", "starting_structure": "a calculated one, made by putting other elements into a structure from the Materials Project or the Crystallography Open Database and relaxing it with the learned potential PET-OMat"}, "values": {"mean_charges_e": {"Sr": 1.72, "Ge": 2.64, "As": 2.85, "O": -1.26}, "mean_basin_volumes_Å3": {"Sr": 17.8, "Ge": 5.9, "As": 7.7, "O": 14.7}}, "ground_state": {"method": "r²SCAN", "program": "our DFT code", "energy_above_hull_meV_per_atom": 28, "magnetic_order": "none"}, "run_times": {"this_property": ["Our DFT code, r²SCAN single point with Bader charges (12 atoms, 256 k-points): 20 s on 4 vCPUs (AMD EPYC)."]}}